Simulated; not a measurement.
{"formula": "BaB2Se6", "space_group": "Cmce", "property": "pair of antisites", "of": {"defect": "B and Ba on each other's sites", "charge": 0}, "method": {"name": "r²SCAN supercell, relaxed in a fixed cell", "program": "dft", "known_error": "It wasn't checked against measurement; in our tests larger cells changed it by up to 0.52 eV, and may change it by more where the two atoms aren't neighbours or leave their sites."}, "notes": ["Only the neutral defect was calculated, though in a crystal with a gap a charged one may cost less.", "The remaining notes are on the crystal's structure and ground state.", "The gap in r²SCAN is typically 20 to 30% too narrow, by our tests."], "structure": {"cell": {"a": 11.398, "b": 7.715, "c": 10.515}, "sites": [["Ba", "4a", 0, 0, 0], ["B", "8d", 0.3867, 0, 0], ["Se", "8f", 0, 0.0993, 0.3634], ["Se", "16g", 0.208, 0.1853, 0.5921]], "relaxed_in": "r²SCAN", "starting_structure": "a measured one from the Crystallography Open Database"}, "values": {"energy_to_exchange_two_nearby_atoms_eV": null}, "ground_state": {"method": "r²SCAN", "program": "dft", "energy_above_hull_meV_per_atom": 4, "magnetic_order": "none"}, "notes_on_the_results": {"notes": ["Its energy isn't settled. Of the 43 atoms over 5.0 Å away, it moves 7 by more than the 0.5 Å that is allowed. The largest such move is Ba's 0.86 Å, so the supercell may be too small for it, or the crystal unstable. In a supercell of 72 atoms that repeats every 13.0 Å, the calculation gave 3.66 eV for the exchange of B–Ba (4.07 Å). A lone swap's energy in this crystal may be very different, so nothing here counts as a value. A learned potential (PET-OMat) gave DFT its first guess. B–Ba (4.41 Å) doesn't count, since on relaxing one of the two atoms goes back to its own site."]}, "run_times": {"this_property": ["The learned potential PET-OMat, relaxations of a supercell with an antisite pair (72 atoms, 2 defect positions): 1.7 min on 16 vCPUs (Intel Xeon).", "r²SCAN relaxation in a fixed cell, 5 runs (72 atoms, 4 k-points): from 1.9 min (16 steps) to 4.1 min (spin-polarised, 25 steps) on 16 vCPUs, summing to 14 min.", "r²SCAN single point, 8 runs (72 atoms): from 32 s (2×2×2 k-mesh) to 92 s (4 k-points, spin-polarised) on 16 vCPUs, summing to 6.5 min.", "r²SCAN single point, 2 runs (18 atoms): 7 s (16 k-points) and 23 s (32 k-points) on 4 vCPUs (Intel Xeon 6975P-C).", "Together these used 5.9 vCPU-hours.", "Its runs, timed or not, include those on the perfect crystal."]}}